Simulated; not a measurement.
{"formula": "K2ReF6", "space_group": "P-3m1", "property": "effective masses", "method": {"name": "r²SCAN without spin–orbit coupling or phonons, as the bare bands' conductivity masses, averaged over each edge's carriers at 300 K", "program": "Our DFT code and BoltzTraP2 26.3.1", "known_error": "We have no test on magnets or on bands as narrow as its electrons' and holes', whose masses depend strongly on the functional, and whose real carriers often hop as small polarons."}, "notes": ["A carrier's mass is the harmonic mean over directions.", "The distance to the next band is the least at one k-point, among the states within 0.1 eV of the edge.", "The masses are averaged over magnetic domains.", "Spin–orbit coupling on its heavy atoms can change the masses markedly.", "The moments are held in their order, which a real crystal may have lost at 300 K. Another order, even of nearly the same energy, can halve or double a heavy mass.", "Values are capped at 50 mₑ. A heavier mass is only rough, and the interpolation's noise can make it far too light.", "The remaining notes are on the crystal's structure and ground state.", "With spin–orbit coupling a gap in r²SCAN is usually too narrow, so it needn't be nearer the real one than the gap without.", "The magnetic orders were compared without spin–orbit coupling, which is strong on Re, and can change which is lowest.", "r²SCAN can choose the wrong magnetic order, or give one to a crystal that really has none."], "caution": "The crystal's structure or ground state is in some doubt; see the notes after the results.", "values": {"electron_mass_mₑ": 24, "electron_masses_by_direction_mₑ": {"in the ab plane": 16, "along c": "over 50"}, "electron_density_of_states_mass_mₑ": 21, "effective_density_of_conduction_states_at_300_K_per_cm3": 2.3e+21, "distance_to_the_next_conduction_band_of_its_spin_eV": 0.0, "hole_mass_mₑ": 20, "hole_masses_by_direction_mₑ": {"in the ab plane": 14, "along c": "over 50"}, "hole_density_of_states_mass_mₑ": 22, "effective_density_of_valence_states_at_300_K_per_cm3": 2.6e+21, "distance_to_the_next_valence_band_of_its_spin_eV": 0.0}, "structure": {"cell": {"a": 5.851, "c": 4.523}, "sites": [["K", "2d", "1/3", "2/3", 0.2909], ["Re", "1a", 0, 0, 0], ["F", "6i", 0.164, 0.836, 0.7699]], "relaxed_in": "r²SCAN", "starting_structure": "a measured one from the Crystallography Open Database"}, "ground_state": {"method": "r²SCAN", "program": "our DFT code", "energy_above_hull_meV_per_atom": 0, "magnetic_order": "antiferromagnetic"}, "notes_on_the_results": {"notes": ["Electrons: 16.3 mₑ in the ab plane and 300 along c, with a harmonic mean of 23.8. Their density-of-states mass, with all bands and valleys, is 20.5 mₑ. At the edge's own wavevector, the next band of its spin lies 0.06 eV higher. Among the states within 0.1 eV of the edge, that vertical distance falls to zero.", "Holes: 13.5 mₑ in the ab plane and 900 along c, with a harmonic mean of 20.1. Their density-of-states mass, with all bands and valleys, is 22.2 mₑ. At the edge's own wavevector, the next band of its spin lies 0.08 eV lower. Among the states within 0.1 eV of the edge, that vertical distance falls to zero.", "The magnetic cell is twice as large as the crystal's primitive cell. That folds the bands, so the next band can be the same one, brought from another wavevector.", "The interpolation failed our checks on a uniform k-mesh of 196 points, so these masses are from one of 560, with any finer points near the band edges.", "The remaining notes are on the crystal's structure and ground state.", "Only estimates put some other structures of this formula higher, so one may still be lower. They rest partly on stored DFT results in our DFT code's r²SCAN+rVV10 and VASP's r²SCAN, shifted by a fit to the scale of our DFT code's r²SCAN, and partly on a structure that a learned potential relaxed, and DFT didn't.", "Without a U, the gap in r²SCAN of a compound with moments on an open d shell can be several times too narrow."]}, "run_times": {"this_property": ["Our DFT code, r²SCAN single point with band energies, 9 runs (18 atoms, 192 k-points, spin-polarised): from 11 s (bands at 1 k-point) to 47 s (bands at 320 k-points) on 16 vCPUs (AMD EPYC), summing to 5.3 min.", "BoltzTraP2, band interpolation and Boltzmann transport, 2 runs (18 atoms, 12 bands): 5 s (631 irreducible k-points) and 6 s (287 irreducible k-points) on 4 vCPUs.", "Together these used 86 vCPU-minutes."]}}